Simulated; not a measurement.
{"formula": "TaNbVRu", "space_group": "F-43m", "property": "relaxed structure and formation energy", "method": {"name": "r²SCAN", "program": "dft", "known_error": "On magnetic metals in our tests, it missed measured formation enthalpies by 0.08 eV per atom and volumes by 2% on average. Its competing phases and elements may have used any of our builds. Put on one zero, their energies agreed within 0.13 meV per atom in nine of ten, but about one magnetic run in fifty ended in another state."}, "notes": ["A learned potential took the relaxation's first steps, and DFT finished it. No distortion of lower symmetry was looked for, except any that an order of spins or orbitals brings, so the crystal may be unstable against one.", "The values with spin–orbit coupling rest on a further run, with no atom moved and the spins started along c. All the others leave it out.", "The hull is built from a list of measured and predicted phases of these elements, in the same method. Most of those were relaxed by a learned potential and then loosely by DFT, which in a few left the potential's cell as it was.", "In our tests the cohesive energies of 22 transition metals missed by 0.4 eV per atom on average, and a compound carries its elements' errors in proportion.", "The states at the Fermi level are averaged over about 0.1 eV.", "Our list of phases has no other structure of this formula, so none was compared.", "r²SCAN can give a metal moments that are too large, or that the real one lacks, and can choose the wrong order."], "structure": {"cell": {"a": 6.301}, "sites": [["Ta", "4a", 0, 0, 0], ["Nb", "4b", 0.5, 0.5, 0.5], ["V", "4c", 0.25, 0.25, 0.25], ["Ru", "4d", 0.75, 0.75, 0.75]], "relaxed_in": "r²SCAN", "before_relaxation": {"source": "a calculated one from the Alexandria database", "space_group": "F-43m", "cell": {"a": 6.328}, "sites": [["Ta", "4a", 0, 0, 0], ["Nb", "4b", 0.5, 0.5, 0.5], ["V", "4c", 0.25, 0.25, 0.25], ["Ru", "4d", 0.75, 0.75, 0.75]]}}, "values": {"formation_energy_eV_per_atom": -0.279, "energy_above_hull_meV_per_atom": 39, "cohesive_energy_eV_per_atom": 6.62, "band_gap_eV": 0.0, "states_at_fermi_level_per_eV_per_atom": 0.47, "unenhanced_sommerfeld_coefficient_mJ_per_K2_per_mol_of_atoms": 1.12, "density_g_per_cm3": 11.31, "volume_Å3_per_atom": 15.64, "magnetic_order": "ferromagnetic", "kind_of_order_is_decided_in_this_method": true, "net_moment_μB_per_formula_unit": 0.75, "formation_energy_with_spin_orbit_eV_per_atom": -0.284, "band_gap_with_spin_orbit_eV": 0.0, "states_at_fermi_level_with_spin_orbit_per_eV_per_atom": 0.51, "dimensions_of_bonding": 3, "is_polar": false, "nearest_neighbours_Å": {"Nb–Ru": 2.73, "Nb–V": 2.73, "Ta–V": 2.73}, "neighbours": {"Ta": "4 V at 2.73 Å, 4 Ru at 2.73 Å and 6 Nb at 3.15 Å", "Nb": "4 V at 2.73 Å, 4 Ru at 2.73 Å and 6 Ta at 3.15 Å", "V": "4 Ta at 2.73 Å, 4 Nb at 2.73 Å and 6 Ru at 3.15 Å", "Ru": "4 Nb at 2.73 Å, 4 Ta at 2.73 Å and 6 V at 3.15 Å"}, "lowest_mixture_of_other_formulas": [{"formula": "Ta2V3Ru", "space_group": "R-3m", "share_of_atoms": 0.391, "formation_energy_eV_per_atom": -0.316, "structure_is_from": "Alexandria"}, {"formula": "TaNbRu", "space_group": "P3m1", "share_of_atoms": 0.359, "formation_energy_eV_per_atom": -0.347, "structure_is_from": "OQMD"}, {"formula": "Nb3Ru", "space_group": "P4/mmm", "share_of_atoms": 0.174, "formation_energy_eV_per_atom": -0.247, "structure_is_from": "OQMD"}, {"formula": "V5Ru2", "space_group": "C2/m", "share_of_atoms": 0.076, "formation_energy_eV_per_atom": -0.361, "structure_is_by_analogy": true}], "energy_above_that_mixture_meV_per_atom": 39}, "notes_on_the_results": {"notes": ["The formation energy is relative to bcc Ta, bcc Nb, bcc V and hcp Ru."]}, "run_times": {"relaxation_and_ground_state": ["The learned potential PET-OMat, first guess at the structure, which DFT may not use (4 atoms): 7 s on 4 vCPUs (Intel Xeon).", "r²SCAN single point, 5 runs: from 4 s (4 atoms, 5×5×5 k-mesh, spin-polarised) to 35 s (16 atoms, 128 k-points, spin-polarised, light settings) on 4 vCPUs (AMD EPYC), summing to 65 s.", "r²SCAN single point (8 atoms, 1,728 k-points, spin-polarised): 27 s on 16 vCPUs (AMD EPYC).", "r²SCAN relaxation (4 atoms, 9×9×9 k-mesh, spin-polarised, 4 steps): 10 s on 4 vCPUs (AMD EPYC).", "r²SCAN relaxation, 5 runs (spin-polarised): from 10 s (4 atoms, 15×15×15 k-mesh, 4 steps) to 37 s (8 atoms, 1,728 k-points, 3 steps) on 16 vCPUs (AMD EPYC), summing to 86 s.", "r²SCAN single point, 2 runs (spin-polarised, light settings): 35 s (8 atoms, 256 k-points) and 2.4 min (16 atoms, 128 k-points) on 4 vCPUs (AMD EPYC).", "r²SCAN single point with band energies (4 atoms, 3,456 k-points, bands at 132 k-points, spin-polarised): 24 s on 4 vCPUs (AMD EPYC).", "r²SCAN single point with density of states (4 atoms, 13×13×13 k-mesh, spin-polarised): 14 s on 4 vCPUs (AMD EPYC).", "r²SCAN+SOC single point with density of states (4 atoms, 13×13×13 k-mesh): 26 s on 16 vCPUs (AMD EPYC).", "Together these used 57 vCPU-minutes."]}}